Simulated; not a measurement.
{"fragment": "OCHCHCO", "formula": "C3H2O2", "face": "Rh(100)", "about": "Part of a network of reactions for the thermal atomic layer deposition of Rh on itself. The slab was cut from the crystal at rev-vdW-DF2's lattice (a = 3.811 Å), and is 7.6 Å thick, with its lowest 60% of atoms held. In rev-vdW-DF2 its surface energy is 14% above that of the lowest face that was tried, (111). In rev-vdW-DF2's tests of this slab with Cl, CO and an adatom, a finer k-mesh than the energies' moved an energy of adsorption by up to 0.01 eV (0.6%), a wider cell (where the site was the same) by 0.007 eV (0.4%), and more held layers by 0.02 eV (1.1%), where the percentages are of those energies' mean size.", "method": "Plane-wave PAW DFT. rev-vdW-DF2 made the structures and vibrations, from starts that learned potentials proposed, and r²SCAN+rVV10, optB88-vdW and RPBE are single points on those structures. optB88-vdW is close kin to rev-vdW-DF2, so their agreement shows little, and RPBE has no dispersion, so it binds large fragments too weakly. A star marks what is adsorbed. Each fragment is alone in its cell on a clean face, where a film that grows is crowded and rough. Energies are electronic, with no zero-point energy unless they say so. The slab is Rh80, with its lowest 48 atoms held, in a cell of 1.16 nm² by 22.5 Å, with a dipole correction. Its k-mesh is 2×2 shifted for structures and 3×3 for energies, which are extrapolated from a Gaussian smearing of 0.2 eV. Each energy had a search for lower electronic states. rev-vdW-DF2's also tested for a magnet, and the other methods have spin only where it found one. Free molecules and solids were relaxed in rev-vdW-DF2 too, in cells and meshes of their own, and each method has one cutoff for them and the slab. Atoms count as bonded within 1.22 times the sum of their covalent radii plus 0.1 Å, and hollows of different stacking aren't told apart. Wavenumbers are with the slab held still, so by the reduced mass the stretch of a bond to one of its atoms is too low, by up to about half where that atom is much the lighter.", "search": "The learned potential PET-MAD relaxed 112 starts, which were made by docking it at random sites. It then tried 96 changes to the lowest. Another learned potential relaxed 144 more starts. DFT relaxed 5 of the proposed structures.", "known_errors": ["Against 9 binding energies of H, O and small molecules on Ru, Rh and Ir, derived from measurements, the mean absolute error was 0.33 eV (29% of the mean size) in rev-vdW-DF2, 0.49 (43%) in r²SCAN+rVV10, 0.33 (29%) in optB88-vdW and 0.29 (25%) in RPBE. In rev-vdW-DF2, all of them were too strong. RPBE's error is mostly that of NH₃ and two alkanes, which it binds too weakly or not at all. In rev-vdW-DF2, 7 differences between them of over 0.2 eV (0.61 on average) were 25% off, and 100% had the right sign. So rev-vdW-DF2 missed our pass mark (0.2 eV and 25%, with differences under 50% off and 85% right in sign). Trends between faces are barely tested. No measured case had a halogen, a precursor or a large ligand, or was on Mo or a compound.", "A random 75 early fragments were searched again, about three times as hard and from another seed. In rev-vdW-DF2 that found a state over 0.1 eV lower (3% of a mean formation energy) in 6 of them, by at most 0.8 eV. The larger ones among them had had about 50 to 65 starts on PET-MAD, where later ones have 112."], "first_starts_that_became_something_else_on_PET-MAD": {"OCHCCO* + H*": 4, "OCCHCO* + H*": 3}, "adsorption_energy_eV": {"reaction": "OCHCHCO(g) → OCHCHCO*", "rev-vdW-DF2": -2.95, "r²SCAN+rVV10": -3.53, "optB88-vdW": -2.85, "RPBE": -1.3, "range": "2.23 eV, 84% of their mean size (0.68 eV without RPBE)", "signs": "agree"}, "formation_energy_eV": {"reaction": "2 H2O(g) + 3 CH4(g) → OCHCHCO* + 7 H2(g)", "rev-vdW-DF2": 3.04, "r²SCAN+rVV10": 3.19, "optB88-vdW": 2.99, "RPBE": 4.93, "range": "1.94 eV, 55% of their mean size (0.20 eV without RPBE)", "signs": "agree"}, "desorption": {"about": "Whole, by detailed balance with an ideal gas, assuming that every collision sticks with no barrier, on 15 sites a nm². It may react sooner. The adsorbate's atoms vibrate harmonically on a rigid slab, with imaginary modes and those under 50 cm⁻¹ raised to that, which understates the entropy of what is loosely bound.", "°C": [200, 300, 400], "rev-vdW-DF2_zero_point_change_on_adsorbing_eV": 0.03, "free_energy_of_adsorption_at_10_Pa_eV": {"rev-vdW-DF2": [-1.45, -1.14, -0.83], "r²SCAN+rVV10": [-2.03, -1.72, -1.41], "optB88-vdW": [-1.35, -1.04, -0.73], "RPBE": [0.2, 0.51, 0.82]}, "log10_rate_constant_per_s": {"rev-vdW-DF2": [-11.5, -6.1, -2.3], "r²SCAN+rVV10": [-17.6, -11.2, -6.7], "optB88-vdW": [-10.4, -5.2, -1.5], "RPBE": [6.1, 8.5, 10.1], "range": [23.7, 19.7, 16.8], "range_without_RPBE": [7.2, 6.0, 5.2]}}, "in_rev-vdW-DF2": {"bonded": "O to 2 Rh (×2); C to 2 Rh; C to 1 Rh", "bonds_to_the_slab_Å": {"O1–Rh(s)": [2.16, 2.18], "C2–Rh(s)": [2.0, 2.13], "C3–Rh(s)": [2.17], "O7–Rh(s)": [2.06, 2.19]}, "own_bonds_Å": {"O1–C2": 1.32, "C2–C3": 1.45, "C3–H4": 1.09, "C3–C5": 1.42, "C5–H6": 1.1, "C5–O7": 1.34}, "bader_charge_e": -0.88, "bader_charges_e": {"O1": -1.01, "C2": 0.48, "C3": -0.07, "H4": 0.09, "C5": 0.54, "H6": 0.09, "O7": -1.0}, "work_function_eV": {"clean": 5.37, "with_it": 4.97}, "d_band_centre_of_the_bonded_atoms_when_clean_eV": -1.69, "largest_move_of_a_slab_atom_Å": 0.22, "wavenumbers_cm-1": "120 165 244 258 320 341 360 466 472 556 675 727 810 967 1048 1147 1212 1325 1348 3016 3073", "poses_and_their_eV_above_it_on_the_structures_mesh": [["O to 2 Rh (×2); C to 2 Rh; C to 1 Rh (×2)", 0.0], ["O to 2 Rh (×2); C to 2 Rh; C to 1 Rh", 0.0], ["O to 2 Rh (×2); C to 2 Rh; C to 1 Rh (×2)", 0.08]], "structure_Å": "O1 0.00 0.00 1.61; C2 1.31 -0.04 1.41; C3 2.28 0.71 2.16; H4 2.01 1.48 2.89; C5 3.61 0.20 2.05; H6 4.45 0.61 2.62; O7 3.73 -1.07 1.63; Rh(s) -0.55 1.38 0.04; Rh(s) -0.56 -1.43 0.05; Rh(s) 2.20 1.39 0.11; Rh(s) 2.12 -1.42 0.20; Rh(s) 4.99 -1.40 0.04"}, "run_times": ["a search for a fragment's poses with the learned potential PET-MAD (87 atoms): 558 s on 16 vCPUs (AMD EPYC).", "relaxations with a learned potential, and not DFT (87 atoms): 9 s on one shared H100.", "rev-vdW-DF2 relaxation of a slab, 6 runs (80 to 87 atoms): 67 to 403 s each on 16 vCPUs (AMD EPYC, Intel Xeon).", "rev-vdW-DF2 single point on a slab, with a search for lower electronic states, 4 runs (80 to 87 atoms): 26 to 531 s each on 16 vCPUs (AMD EPYC).", "r²SCAN+rVV10 single point on a slab, with a search for lower electronic states, 2 runs (80 to 87 atoms): 238 to 309 s each on 16 vCPUs (AMD EPYC, Intel Xeon).", "optB88-vdW single point on a slab, with a search for lower electronic states, 2 runs (80 to 87 atoms): 62 to 98 s each on 16 vCPUs (AMD EPYC, Intel Xeon).", "RPBE single point on a slab, with a search for lower electronic states, 2 runs (80 to 87 atoms): 41 to 70 s each on 16 vCPUs (AMD EPYC, Intel Xeon).", "rev-vdW-DF2 force constants of an adsorbate by finite differences in the DFT code, 2 runs (87 atoms): 491 to 607 s each on 16 vCPUs (AMD EPYC, Intel Xeon)."]}